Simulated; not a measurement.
{"formula": "Sr2As", "space_group": "I4/mmm", "property": "shifts of the vibrations at Γ with pressure", "method": {"name": "harmonic modes at Γ, from force constants by displacements in r²SCAN+rVV10, in cells with 2% less and more volume, with the shape and atoms relaxed", "program": "The DFT code, with our own scripts for the modes and their slopes", "known_error": "In our only test on a metal, Sb, the slope was nearly twice the measured one, while in 14 insulators without moments, half of 62 measured slopes, all under 10 cm⁻¹ per GPa, were met within 0.4."}, "notes": ["A Grüneisen parameter is −d ln ν/d ln V, and a slope is that times the frequency over the bulk modulus, both at zero pressure and 0 K.", "In our tests, two codes' Grüneisen parameters differed by up to 0.15 for lines above 170 cm⁻¹, and mostly by up to 0.4 for those from 90 to 150, and none under 90 was compared. For a line near 90 cm⁻¹ that pressure softens fast, they were −5.9 and −4.4.", "In our tests on 20 non-magnetic metals in r²SCAN, 1.5 times the k-points along each axis changed the highest line's Grüneisen parameter by 3% or less in 18, and by 10 and 14% in the other two.", "The k-points can move a metal's low modes far: in our tests a denser mesh raised one by half in one metal, and made a large imaginary one real in another."], "caution": "Some of these results are doubtful; see the notes after them.", "structure": {"cell": {"a": 4.798, "c": 16.828}, "sites": [["Sr", "4c", 0, 0.5, 0], ["Sr", "4e", 0, 0, 0.181], ["As", "4e", 0, 0, 0.3663]], "relaxed_in": "r²SCAN+rVV10", "starting_structure": "a calculated one from the Materials Project"}, "values": {"highest_mode_slope_cm-1_per_GPa": 5.2, "highest_mode_gruneisen_parameter": 1.1, "least_gruneisen_parameter_of_modes_from_50_cm-1": 0.3, "modes": [{"frequency_cm-1": 57, "symmetry": "B2u", "allowed_in": "neither Raman nor infrared", "gruneisen_parameter": 0.8, "slope_cm-1_per_GPa": 1.4, "kinetic_energy_and_motion": "Sr 100%"}, {"frequency_cm-1": 61, "symmetry": "Eu", "allowed_in": "infrared", "gruneisen_parameter": 3.7, "slope_cm-1_per_GPa": 6.8, "kinetic_energy_and_motion": "Sr 84%, As 16%"}, {"frequency_cm-1": 80, "symmetry": "Eg", "allowed_in": "Raman", "gruneisen_parameter": 0.3, "slope_cm-1_per_GPa": 0.6, "kinetic_energy_and_motion": "Sr 58%, As 42%"}, {"frequency_cm-1": 91, "symmetry": "Eg", "allowed_in": "Raman", "gruneisen_parameter": 3.4, "slope_cm-1_per_GPa": 9.2, "kinetic_energy_and_motion": "As 58%, Sr 42%; stretches Sr–As"}, {"frequency_cm-1": 106, "symmetry": "Eu", "allowed_in": "infrared", "gruneisen_parameter": 2.0, "slope_cm-1_per_GPa": 6.3, "kinetic_energy_and_motion": "As 54%, Sr 46%; stretches Sr–As"}, {"frequency_cm-1": 127, "symmetry": "A1g", "allowed_in": "Raman", "gruneisen_parameter": 0.8, "slope_cm-1_per_GPa": 3.1, "kinetic_energy_and_motion": "Sr 91%"}, {"frequency_cm-1": 135, "symmetry": "A2u", "allowed_in": "infrared", "gruneisen_parameter": 1.5, "slope_cm-1_per_GPa": 6.2, "kinetic_energy_and_motion": "As 50%, Sr 50%; stretches Sr–As"}, {"frequency_cm-1": 149, "symmetry": "Eu", "allowed_in": "infrared", "gruneisen_parameter": 0.3, "slope_cm-1_per_GPa": 1.5, "kinetic_energy_and_motion": "Sr 100%"}, {"frequency_cm-1": 152, "symmetry": "A2u", "allowed_in": "infrared", "gruneisen_parameter": 1.1, "slope_cm-1_per_GPa": 5.0, "kinetic_energy_and_motion": "Sr 80%, As 20%"}, {"frequency_cm-1": 158, "symmetry": "A1g", "allowed_in": "Raman", "gruneisen_parameter": 1.1, "slope_cm-1_per_GPa": 5.2, "kinetic_energy_and_motion": "As 91%; stretches Sr–As"}], "bulk_modulus_GPa": 33, "percent_change_of_axes_for_1_percent_of_volume": {"a": 0.41, "c": 0.18}}, "ground_state": {"method": "r²SCAN+rVV10", "program": "dft", "energy_above_hull_meV_per_atom": 87, "magnetic_order": "none"}, "notes_on_the_results": {"notes": ["If it's really a metal, free electrons largely hide the infrared lines.", "A separate calculation of its harmonic spectrum, by frozen waves, found no imaginary mode at its own wavevectors."]}, "run_times": {"this_property": ["r²SCAN+rVV10 relaxation in a fixed cell, 5 runs (6 atoms, 512 k-points): from 7 s (2 steps) to 11 s (3 steps) on 16 vCPUs (AMD EPYC), summing to 44 s.", "r²SCAN+rVV10 finite-difference Γ-point phonons with their ground state, 3 runs (6 atoms, 512 k-points): 2.7 to 3.2 min each on 16 vCPUs (AMD EPYC), summing to 8.7 min.", "Together these used 2.5 vCPU-hours."]}}